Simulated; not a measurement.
{"title": "A matched pair for the selective deposition of HfO₂: Hf(NMe₂)₄, with no inhibitor, on RuO₂(110) and on HfO₂", "precursor": "Hf(NMe₂)₄ [tetrakis(dimethylamido)hafnium]", "series": ["Selective deposition: Hf(NMe₂)₄ [tetrakis(dimethylamido)hafnium], with no inhibitor, on two surfaces. The first is each member in turn, and the second is amorphous HfO₂ with 6.7 OH per nm²"], "method": "Plane-wave PAW DFT, on periodic slabs. Learned potentials quenched any glass and proposed the poses and paths, and r²SCAN+rVV10 refined the lowest, so it gives the structures, bond lengths and charges. The other functionals' energies are single points on those structures, with hybrids only where the slab has a gap. A lower pose or path may exist, and only a few sorts of first reaction were searched.", "known_errors": "Such calculations failed our test of whether they predict a measured selectivity. A kinetic rule, which we fixed beforehand, turned their energies into a call of growth on one surface, on the other, or with no selectivity. It was right for 22 of 50 published cases (44%), where always saying “no selectivity” is right for 25. Of the 25 selective cases it got 6 and had 3 backwards, and it called 9 of the other 25 selective. Where all the functionals agreed it was right for 19 of 38. On 24 further cases it got 11, as does that same guess. This tests the slabs, the energies and that rule together, and says nothing of any one energy's accuracy. The simpler comparisons of rates that are given here weren't tested themselves, and neither they nor the methods' agreement should be read as a forecast of whether or where a film grows. Each surface is one small, ideal patch, which is taken to stay as it is. A rate is that of the most reactive site that was found, however scarce, so a face with few such sites can seem as reactive as one with many. Steps, grain boundaries, dirt, later reactions, the precursor's decomposition in the gas and the growth of nuclei are left out, so a ratio of first steps' rates isn't a film's selectivity. This method's transition states missed our check against measurements: r²SCAN+rVV10 put 18 of 19, mostly of small molecules on silicon and metals, lower against the gas than experiments do, and was off by 0.38 eV on average (76% of their mean size, or 3.7 decades in a rate at 250 °C), and rev-vdW-DF2 by 0.30 eV (59%). A second check judged r²SCAN+rVV10's mean errors by pass marks that we fixed beforehand. Its measurements are mostly of small molecules, and its desorptions mostly of weakly bound ones, near 200 K. The 55 free-energy barriers to desorption from metals were 22% off, mostly too high, which passes, but is no better than guessing one value for all (rev-vdW-DF2 was 30% off, mostly too low, and misses). Without Au and Ag r²SCAN+rVV10's error is 32%, which would miss. The 31 on bare oxides and graphite were 18% off, which passes (rev-vdW-DF2 was 29% off, and misses). The 20 prefactors of desorption were 1.5 decades off, mostly too high, which only just passes, but is no better than guessing one value for all. The 16 free-energy barriers to a first reaction on metals were 26% off, mostly too low, which misses (rev-vdW-DF2 was 26% off, mostly too low, and misses). The 14 free-energy barriers to a layer's decomposition on metals were 51% off, mostly too high, which misses, and is no better than guessing one value for all (rev-vdW-DF2 was 50% off, and misses). The worst was four times too high, in a perfect layer that left its fragments no free site, and 3 more layers gave no value. The 10 chances that a precursor reacts at a collision were 4.2 decades off, too high in 8, which misses, and is no better than guessing one value for all (rev-vdW-DF2 was 4.0 decades off, too high in 8, and misses). About half of those references are our estimates from the dose that saturates a face, whereas the calculation is for its best site. The 12 chances that H₂ or CH₄ reacts at a collision with a metal were 1.6 decades off, too high in 12, which passes (rev-vdW-DF2 was 1.0 decades off, too high in 10, and passes). The 43 full layers' densities were 27% off, which misses. On metals the outcome was right for 42 of 43 molecules that react on heating, and 18 of 27 that leave whole, which misses. Another 5 of its slowest cases hadn't ended. No rate was checked for a precursor of Mo, Ru or Hf, on a native oxide, or for any precursor on a layer.", "definitions": "Energies are electronic ones, in eV, with no zero-point term. A binding energy, a top and a reaction energy count from the surface and the molecule apart, and are negative where they lie lower. A reaction's top is its highest saddle, or what stands in for one, and its products may lie higher still. Its barrier is that top above the whole molecule's bound state, as it's given. No barrier was searched between that state and the gas or a path's start, so the desorption barrier is taken as the binding's size. A reaction's values are those of the site where its path was followed, and its product may lie lower at another. A table of the fastest reaction's rates takes each method's own fastest at each temperature. A star marks what is bound to the surface, and ·H a molecule or ligand that has taken up a hydrogen.", "rates": {"about": "Rates are by transition-state theory, from each named method's energies on r²SCAN+rVV10's structures, with a value for each temperature. The spread is the range of the methods' logarithms. rev-vdW-DF2 and optB88-vdW are close kin, so their agreement shows little. Gases are ideal, with their translation, rigid rotation, symmetry number and spin. Calculated vibrations are r²SCAN+rVV10's harmonic ones, of the whole molecule and of the surface's light atoms that it engages. A small imaginary one counts as real, and any under 50 cm⁻¹ is raised to that. Estimated vibrations come from a rule of ours, which turns a gas's rigid motions into soft vibrations and is fitted to calculated ones, so their prefactors are only typical ones. On 919 calculated states, most of them outside that fit, it misses the free energy's thermal part by 12% on average (about 13-fold in a rate at 280 °C), and by far more with bulky ligands, so it's shifted to match a like calculated state where there is one. Every site is taken to cover 0.2 nm², to match the calculated one, to ignore its neighbours and to trap each molecule that strikes it while it's empty. Desorption follows from that by detailed balance. “At once” marks a constant over kT/h, about 10¹³ s⁻¹, where this theory fails and no spread is given. A reaction's rate is how fast an unreacted site is converted for good, if that were its only reaction. A product can fall back until its by-product leaves, or until a further step uses it up, which is assumed to take a second. Only the time that a site spends unreacted is counted, so a rate can exceed that step's. A reaction with no barrier, whose product lies below the bound molecule, is taken straight from the gas, with no wait as that molecule, so its rate is an upper limit. The rate includes the wait for a molecule, so it can't exceed the collisions, and methods that all reach that limit may still differ on the barrier. Tunnelling, other conformers and a weakly bound molecule's free gliding are left out, so the spread isn't the whole error. These are single steps on an ideal face, and not rates of growth.", "celsius": [150, 250, 350], "pressures_Pa": {"precursor": 10}}, "surfaces": {"RuO₂(110)": {"is": "bare RuO₂(110)", "note": "This slab's lowest state is magnetic in r²SCAN+rVV10, and more weakly so in RPBE, which wasn't checked against a measurement.", "work_function_eV": {"r²SCAN+rVV10": 5.67}}, "HfO₂": {"is": "amorphous HfO₂ with 6.7 OH per nm²", "note": "This is one patch of 1.2 nm² of one glass, whose sites differ from each other and from other patches'.", "slab's_band_edges_from_the_vacuum_eV": {"r²SCAN+rVV10": {"highest_filled": -5.69, "lowest_empty": -1.4}, "HSE06-D3(BJ)": {"highest_filled": -6.39, "lowest_empty": -1.07}}}}, "precursor_on_the_clean_surfaces": {"RuO₂(110)": {"cell": "1.18 nm², 108 atoms before the gas, 3×3 k-points and 540 eV", "whole_molecule": {"held_by": "3 bonds between its Hf and the face's O and 2 bonds between its N and the face's Ru", "shortest_distances_Å": {"its Hf to the face's O": 2.08, "its N to the face's Ru": 2.15}, "its_most_stretched_bond": "Hf–N, by 18%", "bader_charge_of_the_bound_molecule_e": 1.17, "binding_energy_eV": {"r²SCAN+rVV10": -4.79, "rev-vdW-DF2": -4.06, "optB88-vdW": -4.43, "spread": "0.73 eV (15%)"}, "vibrations": "calculated", "desorption": {"log10_rate_constant_per_second": {"r²SCAN+rVV10": [-31.1, -20.5, -13.4], "rev-vdW-DF2": [-22.5, -13.5, -7.5], "optB88-vdW": [-26.8, -17.1, -10.5], "spread": [8.6, 7.0, 5.9]}}}, "fastest_reaction_by_r²SCAN+rVV10_at_250_C": {"equation": "Hf(NMe₂)₄ → Hf(NMe₂)₃* + NMe₂*", "doubts": ["Some of these results are doubtful; see the notes after them."], "sort": "scission of its Hf–NMe₂ bond", "bader_charge_of_the_gas's_atoms_at_its_end_e": 1.06, "reaction_energy_eV": {"r²SCAN+rVV10": -6.48, "rev-vdW-DF2": -5.83, "optB88-vdW": -6.18, "spread": "0.65 eV (10%)"}, "vibrations": "calculated", "notes_on_the_results": {"doubts": ["No barrier was found on the path to its product, so its rate is an upper limit.", "Its reaction energy is that of a lower form of the product, to which no way was calculated."]}}, "log10_rate_of_the_fastest_reaction_per_site_per_second": {"r²SCAN+rVV10": [4.1, 4.1, 4.0], "rev-vdW-DF2": [4.1, 4.1, 4.0], "optB88-vdW": [4.1, 4.1, 4.0], "spread": [0.0, 0.0, 0.0]}, "other_reactions": [{"equation": "Hf(NMe₂)₄ → C₈H₂₃HfN₄* + H*, by C–H scission", "r²SCAN+rVV10": {"reaction_energy_eV": -4.85}, "notes_on_the_results": {"doubts": ["At 250 °C its product mostly falls back."]}}]}, "HfO₂": {"cell": "1.19 nm², 105 atoms before the gas, 1×1 k-points and 540 eV", "doubts": ["Some of these results are doubtful; see the notes after them."], "whole_molecule": {"held_by": "1 bond between its Hf and the face's O, 1 bond between its N and the face's Hf and 1 hydrogen bond between its N and the face's H", "shortest_distances_Å": {"its Hf to the face's O": 2.13, "its N to the face's Hf": 2.33, "its N to the face's H": 1.88}, "its_most_stretched_bond": "Hf–N, by 11%", "bader_charge_of_the_bound_molecule_e": 0.07, "binding_energy_eV": {"r²SCAN+rVV10": -2.19, "rev-vdW-DF2": -1.83, "optB88-vdW": -2.14, "HSE06-D3(BJ)": -2.18, "ωB97M-V": -2.24, "spread": "0.41 eV (19%)"}, "vibrations": "calculated", "desorption": {"log10_rate_constant_per_second": {"r²SCAN+rVV10": [-2.5, 2.2, 5.5], "rev-vdW-DF2": [1.7, 5.7, 8.3], "optB88-vdW": [-1.9, 2.7, 5.9], "HSE06-D3(BJ)": [-2.4, 2.3, 5.5], "ωB97M-V": [-3.2, 1.7, 5.0], "spread": [4.9, 4.0, 3.3]}}}, "fastest_reaction_by_r²SCAN+rVV10_at_250_C": {"equation": "O–H* + Hf(NMe₂)₄ → O–Hf(NMe₂)₃* + HNMe₂", "doubts": ["Some of these results are doubtful; see the notes after them."], "sort": "exchange of its NMe₂ with the face's O–H", "lengths_at_its_top_Å": {"O–H, parting": 1.1, "H–N, forming": 1.5, "Hf–O, forming": 2.56}, "barrier_eV": {"r²SCAN+rVV10": 0.13, "rev-vdW-DF2": 0.16, "optB88-vdW": 0.12, "HSE06-D3(BJ)": 0.13, "ωB97M-V": 0.11, "spread": "0.05 eV (38%)"}, "desorption_barrier_of_the_by_product_eV": {"r²SCAN+rVV10": 1.08, "rev-vdW-DF2": 0.94, "optB88-vdW": 1.08, "HSE06-D3(BJ)": 0.92, "ωB97M-V": 1.17, "spread": "0.25 eV (23%)"}, "vibrations": "calculated and estimated", "notes_on_the_results": {"doubts": ["Another proposed path, which might be lower, came to nothing in DFT."]}}, "log10_rate_of_the_fastest_reaction_per_site_per_second": {"r²SCAN+rVV10": [4.1, 4.1, 4.0], "rev-vdW-DF2": [4.1, 4.1, 3.9], "optB88-vdW": [4.1, 4.1, 4.0], "HSE06-D3(BJ)": [4.1, 4.1, 4.0], "ωB97M-V": [4.1, 4.1, 4.0], "spread": [0.0, 0.0, 0.1]}, "other_reactions": [{"equation": "Hf(NMe₂)₄ → HfC₈H₂₄N₄(H)*, with what it took from the face in brackets", "no_result": "DFT followed it, but its top, its product or its rate was unsound, so its values are left out. As calculated it wasn't clearly faster than those that are given, though it might be."}, {"equation": "Hf(NMe₂)₄ → Hf(NMe₂)₃* + NMe₂*", "no_result": "DFT followed it, but its top, its product or its rate was unsound, so its values are left out. As calculated it wasn't clearly faster than those that are given, though it might be."}], "notes_on_the_results": {"doubts": ["The face has rearranged under the bound molecule, in that 1 of its Hf–O bonds parted. The binding includes that, and no barrier to it was searched for."]}}}, "comparison": {"about": "These are calculated steps on ideal slabs, and no forecast of whether or where a film grows, even where the methods agree. A rule that we built on such steps called 22 of 50 published cases of selective deposition rightly (44%), where always saying “no selectivity” gets 25. What follows comes from the same states as the rates above. The precursor's uptake is how often an empty site gains it for at least a second. Where the bound molecule stays that long, every collision is assumed to count, less any that a calculated saddle before that state turns back. Otherwise it's the collisions times the chance of its likeliest reaction that leaves its central atom there. It has a range where a product can fall back or carry that atom off, or where the whole molecule, if it ignored its neighbours, would fill most sites but leaves within a second, as the further step that uses that state up takes a second or no time. Where r²SCAN+rVV10 has a by-product leave within that second, its calculated exit is the further step, and gives no range.", "log10_of_the_precursor's_uptake_on_RuO₂(110)_over_that_on_HfO₂": {"r²SCAN+rVV10": [0.0, 0.0, 0.0], "rev-vdW-DF2": [0.0, 0.0, 0.2], "optB88-vdW": [0.0, 0.0, 0.0], "spread": [0.0, 0.0, 0.2]}, "at_250_C": "By r²SCAN+rVV10, on RuO₂(110) the precursor binds by 4.8 eV and stays, and is assumed to be taken up at every collision, which is an upper limit, as any barrier on its way in is left out. On HfO₂ the precursor is taken up by reacting (O–H* + Hf(NMe₂)₄ → O–Hf(NMe₂)₃* + HNMe₂), at about 10^4 s⁻¹. Its calculated uptake is within tenfold on the two by all 3 methods. It's over 1 s⁻¹ on both by all 3 methods."}, "run_times": {"about": "Measured hours of all the calculations that this pair draws on, most of which other records share. A card is a GPU.", "programs": ["dft", "dft", "PET-MAD-S 1.6.0", "PET-OMat-S 1.0.0", "simple-dftd3 1.7"], "r²SCAN+rVV10": {"core_hours": 1137.13}, "rev-vdW-DF2": {"core_hours": 28.5}, "optB88-vdW": {"core_hours": 28.1}, "HSE06-D3(BJ)": {"core_hours": 3.02, "card_hours": 0.06}, "ωB97M-V": {"core_hours": 8.68, "card_hours": 0.14}, "searches, and other runs": {"core_hours": 230.17, "card_hours": 0.11}}}